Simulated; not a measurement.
{"formula": "Zr2PdZn", "space_group": "I4/mmm", "property": "relaxed structure and formation energy", "method": {"name": "r²SCAN", "program": "dft", "known_error": "On alloys and other crystals with few anions or none in our tests, it missed measured formation enthalpies by 0.05 eV per atom and volumes by 1.5% on average. Its competing phases and elements may have used any of our builds. Put on one zero, their energies agreed within 0.13 meV per atom in nine of ten, but about one magnetic run in fifty ended in another state."}, "notes": ["The hull is built from a list of measured and predicted phases of these elements, in the same method. Most of those were relaxed by a learned potential and then loosely by DFT, which in a few left the potential's cell as it was.", "In our tests the cohesive energies of 22 transition metals missed by 0.4 eV per atom on average, and a compound carries its elements' errors in proportion.", "The states at the Fermi level are averaged over about 0.1 eV.", "The formation energy is relative to ω-Zr (lower in r²SCAN than its usual form), fcc Pd (ferromagnetic in r²SCAN, unlike the real metal; the moments lower that metal by about 10 meV per Pd atom) and hcp Zn.", "Our list of phases has no other structure of this formula, so none was compared."], "structure": {"cell": {"a": 4.266, "c": 8.028}, "sites": [["Zr", "4d", 0, 0.5, 0.25], ["Pd", "2a", 0, 0, 0], ["Zn", "2b", 0, 0, 0.5]], "relaxed_in": "r²SCAN", "before_relaxation": {"source": "a calculated one from the Open Quantum Materials Database", "space_group": "I4/mmm", "cell": {"a": 4.232, "c": 8.236}, "sites": [["Zr", "4d", 0, 0.5, 0.25], ["Pd", "2a", 0, 0, 0], ["Zn", "2b", 0, 0, 0.5]]}}, "values": {"formation_energy_eV_per_atom": -0.392, "energy_above_hull_meV_per_atom": 109, "cohesive_energy_eV_per_atom": 4.63, "band_gap_eV": 0.0, "states_at_fermi_level_per_eV_per_atom": 1.02, "unenhanced_sommerfeld_coefficient_mJ_per_K2_per_mol_of_atoms": 2.4, "density_g_per_cm3": 8.05, "volume_Å3_per_atom": 18.26, "magnetic_order": "none", "dimensions_of_bonding": 3, "is_polar": false, "nearest_neighbours_Å": {"Zr–Pd": 2.93, "Zr–Zn": 2.93}, "neighbours": {"Zr": "4 Pd at 2.93 Å, 4 Zn at 2.93 Å and 4 Zr at 3.02 Å [cuboctahedron]", "Pd": "8 Zr at 2.93 Å and 4 Zn at 3.02 Å [cuboctahedron]", "Zn": "8 Zr at 2.93 Å and 4 Pd at 3.02 Å [cuboctahedron]"}, "lowest_mixture_of_other_formulas": [{"formula": "ZrPd", "space_group": "Cmcm", "share_of_atoms": 0.5, "formation_energy_eV_per_atom": -0.68, "structure_is_from": "the Materials Project"}, {"formula": "ZrZn", "space_group": "Pm-3m", "share_of_atoms": 0.5, "formation_energy_eV_per_atom": -0.322, "structure_is_from": "the Materials Project"}], "energy_above_that_mixture_meV_per_atom": 109}, "notes_on_the_results": {"notes": ["DFT reaches this structure both by itself and after a learned potential has taken the relaxation's first steps. No distortion of lower symmetry was looked for, except any that an order of spins or orbitals brings, so the crystal may be unstable against one.", "No lower state came from starting with parallel or opposed spins. The first, coarse run had moments, which died in the relaxation."]}, "run_times": {"relaxation_and_ground_state": ["The learned potential PET-MAD, first guess at the structure, which DFT may not use (4 atoms): 9 s on 4 vCPUs (AMD EPYC).", "r²SCAN single point, 16 runs: from 6 s (4 atoms, 432 k-points, light settings) to 23 s (8 atoms, 216 k-points, spin-polarised, light settings) on 4 vCPUs (Intel Xeon), summing to 3.8 min.", "r²SCAN relaxation, 3 runs (4 atoms): from 7 s (200 k-points, 4 steps) to 34 s (600 k-points, spin-polarised, 8 steps) on 4 vCPUs (Intel Xeon), summing to 72 s.", "r²SCAN relaxation (4 atoms, 3,456 k-points, 5 steps): 10 s on 16 vCPUs (Intel Xeon).", "r²SCAN single point with band energies (4 atoms, 600 k-points, bands at 278 k-points): 14 s on 4 vCPUs (Intel Xeon).", "Together these used 24 vCPU-minutes."]}}